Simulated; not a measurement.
{"formula": "C14H22N8O12", "space_group": "P-1", "property": "refractive index and optical absorption", "method": {"name": "r²SCAN+rVV10 by independent particles, moved to HSE06's gap, without excitons, local fields, phonons or spin–orbit coupling", "program": "dft", "known_error": "In our tests on three crystals of molecules or rare-gas atoms the refractive index was 6 to 9% too high, partly because their relaxed cells are denser than the measured ones."}, "notes": ["Local fields, which are strong in a molecule or a molecular ion, would lower the index most along its bonds, and can halve the birefringence, though they hardly changed a carbonate's.", "The onsets rest on HSE06's gap, which is too narrow in such crystals, and leave out excitons, which lower a real edge and so take back much of that error, or reverse it. In our two tests, that gap lay 0.3 and 0.4 eV above the measured edge of absorption.", "Coordinates of k are in the reciprocal axes of the conventional cell.", "The remaining notes are on the crystal's structure and ground state.", "In a crystal of molecules, the gap in r²SCAN+rVV10 was typically 35 to 45% narrower than by G₀W₀ in our tests."], "values": {"refractive_index_at_long_wavelengths": 1.7, "electronic_permittivity": 2.89, "refractive_index_at_589_nm": 1.73, "refractive_index_at_589_nm_by_polarisation": {"at 33° from a": 1.53, "at 60° from a": 1.81, "at 38° from b": 1.83}, "birefringence_at_long_wavelengths": 0.272, "birefringence_at_589_nm": 0.293, "abbe_number": 35, "onset_of_direct_absorption_at_1_per_μm_eV": 4.47, "onset_above_band_gap_eV": 0.1, "onset_of_direct_absorption_at_10_per_μm_eV": 5.55, "direct_absorption_at_589_nm_per_μm": 0, "efficiency_of_an_ideal_solar_cell_0.5_μm_thick_by_direct_absorption_percent": 0.0}, "structure": {"cell": {"a": 6.713, "b": 7.292, "c": 10.837, "alpha": 96.95, "beta": 103.76, "gamma": 108.95}, "sites": [["C", "2i", 0.0275, 0.2104, 0.3407], ["C", "2i", 0.0315, 0.3648, 0.2772], ["C", "2i", 0.0381, 0.1085, 0.0324], ["C", "2i", 0.0968, 0.6547, 0.8599], ["C", "2i", 0.1464, 0.2543, 0.4715], ["C", "2i", 0.263, 0.4503, 0.5382], ["C", "2i", 0.2637, 0.5986, 0.4705], ["H", "2i", 0.0014, 0.5413, 0.9021], ["H", "2i", 0.0663, 0.9427, 0.7104], ["H", "2i", 0.1003, 0.2047, 0.9698], ["H", "2i", 0.1502, 0.1364, 0.5228], ["H", "2i", 0.1657, 0.1446, 0.1248], ["H", "2i", 0.1701, 0.6709, 0.295], ["H", "2i", 0.2507, 0.6326, 0.8613], ["H", "2i", 0.2506, 0.9673, 0.9101], ["H", "2i", 0.2596, 0.8523, 0.0313], ["H", "2i", 0.3533, 0.4878, 0.6406], ["H", "2i", 0.3506, 0.7553, 0.5124], ["O", "2i", 0.2281, 0.8681, 0.2286], ["O", "2i", 0.2349, 0.2923, 0.7979], ["O", "2i", 0.4144, 0.5299, 0.1316], ["O", "2i", 0.4532, 0.0618, 0.6297], ["O", "2i", 0.4603, 0.1829, 0.9173], ["O", "2i", 0.4974, 0.143, 0.2469], ["N", "2i", 0.1544, 0.851, 0.944], ["N", "2i", 0.1527, 0.5522, 0.3436], ["N", "2i", 0.427, 0.318, 0.8601], ["N", "2i", 0.4277, 0.985, 0.2829]], "relaxed_in": "r²SCAN+rVV10", "starting_structure": "a measured one from the Crystallography Open Database"}, "ground_state": {"method": "r²SCAN+rVV10", "program": "dft", "energy_above_hull_meV_per_atom": 452, "magnetic_order": "none"}, "notes_on_the_results": {"notes": ["Every transition is moved up by 1.37 eV, which makes the least direct gap 4.37 eV, as in HSE06. That is also its band gap.", "The transition across r²SCAN+rVV10's least direct gap, at the zone-boundary point k = (0.5, −0.5, 0), is forbidden or nearly so: its Kane energy 2|p|²/m is under 0.01 eV. The first transition at that point whose mean Kane energy is 1 eV or more lies 1.48 eV higher.", "Some polarisation reaches 1 per μm at 4.45 eV, and at 4.58 eV all of them do, a spread of 0.13 eV. The first polarisation lies at 43° from b and the last at 39° from a, 80° apart.", "Up to 11 eV, the mean ε₂, smoothed by 0.1 eV, has peaks of 0.22 at 4.6 eV, 2.4 at 5.8 eV and 8.1 at 7.1 eV.", "The remaining notes are on the crystal's structure and ground state.", "Its volume ends 6% smaller than in the measured structure from which it began. The calculation leaves out thermal and zero-point expansion."]}, "run_times": {"this_property": ["HSE06 single point with band energies (56 atoms, 18 k-points, bands at 6 k-points): 20 s on 16 vCPUs (AMD EPYC).", "r²SCAN+rVV10 single point with independent-particle optics (56 atoms, 40 k-points, 219 bands, k·p interpolation between the k-points): 34 s on 16 vCPUs (AMD EPYC).", "r²SCAN+rVV10 single point with independent-particle optics (56 atoms, 40 k-points, 1 k-point for the optics, 76 empty bands): 31 s on 16 vCPUs (AMD EPYC).", "Together these used 23 vCPU-minutes."]}}